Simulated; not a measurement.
{"formula": "CaLaPd10", "space_group": "Pmmm", "property": "electric field gradients and quadrupole couplings", "method": {"name": "r²SCAN", "program": "our DFT code", "known_error": "In our tests on 74 crystals, 83 quadrupole couplings of various elements lay typically 10% from the measured ones, and within 25% four times in five, though small ones can be far off."}, "notes": ["The gradients are for atoms at rest. Vzz is the tensor's principal value of largest size. A coupling is the size of eQVzz/h, for the isotope's tabulated quadrupole moment Q (Stone, IAEA, INDC(NDS)-0833, 2021). A site's number counts its element's sites in the structure's order."], "caution": "Some of these results are doubtful; see the notes after them.", "values": {"sites": {"Ca": {"Vzz_1e21_V_per_m2": 2.71, "asymmetry": 0.03, "isotope": "43Ca", "quadrupole_coupling_size_MHz": 2.67, "highest_NQR_line_MHz": 0.573}, "La": {"Vzz_1e21_V_per_m2": 9.48, "asymmetry": 0.0, "Vzz_axis": "along a", "isotope": "139La", "quadrupole_coupling_size_MHz": 47.2, "highest_NQR_line_MHz": 10.1}, "Pd1": {"Vzz_1e21_V_per_m2": 4.81, "asymmetry": 0.49, "isotope": "105Pd", "quadrupole_coupling_size_MHz": 76.8, "highest_NQR_line_MHz": 22.1}, "Pd2": {"Vzz_1e21_V_per_m2": 2.31, "asymmetry": 0.5, "isotope": "105Pd", "quadrupole_coupling_size_MHz": 36.9, "highest_NQR_line_MHz": 10.6}, "Pd3": {"Vzz_1e21_V_per_m2": -3.92, "asymmetry": 0.57, "isotope": "105Pd", "quadrupole_coupling_size_MHz": 62.5, "highest_NQR_line_MHz": 17.8}, "Pd4": {"Vzz_1e21_V_per_m2": -2.96, "asymmetry": 0.85, "isotope": "105Pd", "quadrupole_coupling_size_MHz": 47.3, "highest_NQR_line_MHz": 12.8}, "Pd5": {"Vzz_1e21_V_per_m2": 3.53, "asymmetry": 0.53, "isotope": "105Pd", "quadrupole_coupling_size_MHz": 56.4, "highest_NQR_line_MHz": 16.1}}}, "structure": {"cell": {"a": 4.445, "b": 5.326, "c": 9.21}, "sites": [["Ca", "1a", 0, 0, 0], ["La", "1g", 0, 0.5, 0.5], ["Pd", "1d", 0.5, 0, 0.5], ["Pd", "1f", 0.5, 0.5, 0], ["Pd", "2q", 0, 0, 0.3319], ["Pd", "2r", 0, 0.5, 0.1658], ["Pd", "4v", 0.5, 0.2504, 0.2498]], "relaxed_in": "r²SCAN", "starting_structure": "a calculated one from the Alexandria database"}, "ground_state": {"method": "r²SCAN", "program": "our DFT code", "energy_above_hull_meV_per_atom": 3, "magnetic_order": "none"}, "notes_on_the_results": {"notes": ["The gradient at Pd1, Pd2, Pd3, Pd4 and Pd5 is what is left of large parts that cancel. In our repeats of gradients over 0.3 × 10²¹ V/m² that passed our other checks, our DFT code's and VASP's sizes differed by over a quarter at 3 of 36 sites of Pd and 12 of 55 of Pt.", "At Ca, Pd1, Pd2, Pd3, Pd4 and Pd5, a coarser mesh of k-points may change the gradient by up to a quarter, or by 0.04 × 10²¹ V/m² where it is small.", "Where the asymmetry is near 1, Vzz's sign and axis say little."]}, "run_times": {"this_property": ["Our DFT code, r²SCAN single point with electric field gradients (12 atoms, 880 k-points): 24 s on 16 vCPUs (AMD EPYC).", "Our DFT code, r²SCAN single point with electric field gradients (12 atoms, 392 k-points): 29 s on 4 vCPUs (AMD EPYC).", "Together these used 8.3 vCPU-minutes."]}}